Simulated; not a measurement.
{"property": "binding of a point defect to a dislocation", "host": "Si", "host_structure": "diamond-cubic", "dislocation": "perfect 60° dislocation", "burgers_vector": "1/2⟨110⟩, 3.85 Å long", "line": "⟨110⟩", "glide_plane": "{111}", "form": "glide set, with a 5/7 ring and its core atoms paired along the line (rings as seen along the line)", "defect": "Cd in place of Si", "series": ["Substitutes for Si, and its vacancy, at the perfect 60° dislocation (glide set) in Si, by defect", "Cd in place of Si at the dislocations of Si, by dislocation", "Substitutional Cd at the perfect 60° dislocation (glide set) in diamond-cubic elements, by host"], "definition": "The defect's energy in the perfect crystal less that at its best place found at the core, each over the same cell without it, so that a positive value means attraction. The defect is defined by the atoms added and removed, and may take any shape. The main value has the Fermi level at the middle of each method's own gap, and on each side the charge that HSE06 makes stable there, among those found. The cores' own bands keep their filling.", "cell": "A periodic cell of 576 atoms, 15.4 Å long along the line, has two straight dislocations of opposite sign. Each lies 18 Å from the nearest other, and the cell was strained to cancel its mean stress, except along the line. They were begun undissociated, and the cell is too small for widely split partials. One dislocation takes the defect.", "method": "Plane-wave PAW DFT in our DFT code, at 0 K, with no vibrations or spin–orbit coupling. Every run has a cutoff of 330 eV (the middle of its fade, and below the program's default for many elements) and Gaussian smearing of 0.01 eV. r²SCAN relaxed the structures, at its own lattice. The values in HSE06 and a dielectric-dependent r²SCAN hybrid (8.5% exact exchange, which is 1/ε∞ in r²SCAN) are single points on those. Each supercell's energy follows our DFT code's search for lower electronic states, magnetic ones included. The reference is a perfect supercell of 576 atoms with the same length along the line. Forces are under 0.02 eV/Å, at the k-point (¼, ¼, ¼). Charged cells have Kumagai and Oba's correction, with r²SCAN's static permittivity (a mean of 11.7), and the two cells are aligned by the potential at the atoms farthest from the cores. A charge counts only where our own test finds its carriers bound to the defect, and not spread through the cell or along a core. A carrier that only a hybrid's own relaxation would trap is missed.", "search": "At the core the learned potential PET-MAD made 79 relaxations, from unlike sites and from random leaps. At each charge of the main search another learned potential relaxed 59 starts. DFT relaxed 20 structures: the lowest of those and some sites picked for their strain or bonding, and at other charges its own lowest and some with a bond opened. The perfect crystal was searched likewise, with 8 in DFT.", "known_errors": "This kind of calculation missed its small check against measurements. In Si, r²SCAN binds neutral O 44% and neutral B 90% more strongly than measured, and neutral Au 53% more weakly, though measurements average over sites. A weaker check of sites, mostly against images of nitride alloys, passed with 9 of 10: in eight cases in GaN, AlN and diamond (four from one experiment) r²SCAN puts the solute on the observed side of the core, as its size alone would, and in GaN it picks the dislocation that gathers more Al, but not the one that gathers more Mg. Binding energies in other hosts, and the charge levels, are unchecked. In 15 repeats, a cell with 1.8 times the atoms changed r²SCAN's binding by 0.025 eV (3%) on average, and by up to 0.08 eV (20%) for a charged dopant in GaAs. In 5, a longer line changed it by 0.016 eV (1%) on average. In 29 random cases, two searches from different seeds, one twice as wide and neither with exchanges of atoms, gave main values within 0.05 eV in 25. For a vacancy and an interstitial in SiC they differed by 0.6 and 0.7 eV (19 and 66%). In 6 cases the energy at some charge differed by over 0.1 eV, so the other charges and the levels are less sure. On 67 bindings in 14 semiconductors, r²SCAN in VASP differed by 0.024 eV (2%) on average, and at most by 0.18 eV (43%), for Cu in InP. That leaves out five in which VASP ended in another spin state, and those in which it gave no value. In 58 tests of r²SCAN, PBEsol and RPBE on small cells, these settings gave forces within 0.5% of those at 600 eV with the default cores.", "doubts": ["Some of these results are doubtful; see the notes after them."], "charge": {"at_the_core": -1, "in_the_perfect_crystal": -1}, "binding_energy_eV": {"r²SCAN": 1.49, "HSE06": 1.55, "dielectric-dependent r²SCAN hybrid": 1.53}, "agreement": "All find attraction. They span 0.06 eV, or 4% of their mean size.", "by_charge": {"+2": {"r²SCAN at the core": "leaves holes in a band", "r²SCAN in the perfect crystal": "4 Si at 2.52–2.56 Å, 0.0 μB, and metastable, as freeing carriers to a band gains 0.17 eV"}, "+1": {"r²SCAN at the core": "4 Si at 2.50–2.59 Å, 1.0 μB", "r²SCAN in the perfect crystal": "4 Si at 2.55–2.56 Å, 3.0 μB", "binding_eV": {"r²SCAN": 1.37, "HSE06": 1.54}}, "0": {"r²SCAN at the core": "4 Si at 2.54–2.69 Å, 0.0 μB", "r²SCAN in the perfect crystal": "4 Si at 2.49–2.58 Å, 2.0 μB", "binding_eV": {"r²SCAN": 1.31, "HSE06": 1.36}}, "−1": {"r²SCAN at the core": "4 Si at 2.59–2.65 Å, 1.0 μB", "r²SCAN in the perfect crystal": "4 Si at 2.48–2.59 Å, 1.0 μB", "binding_eV": {"r²SCAN": 1.49, "HSE06": 1.55}}, "−2": {"r²SCAN at the core": "4 Si at 2.53–2.61 Å, 0.0 μB, but not stable while the clean core is neutral, so the core itself may hold these carriers", "r²SCAN in the perfect crystal": "4 Si at 2.47–2.48 Å, 0.0 μB"}}, "charge_levels": {"about": "Transitions between the charges that count, in eV above the perfect crystal's valence edge, so with no shallow, hydrogen-like ones. HSE06 has only the charges that r²SCAN makes stable, or nearly so, in or near its gap, at the core or in the crystal. The core's are given only within the window in which the clean core stays neutral, as judged by the clean array's bands and by opening a bond to trap two carriers.", "r²SCAN": {"crystal's_gap": 0.77, "in_the_perfect_crystal": {"+1/0": 0.07, "0/−1": 0.3, "−1/−2": 0.63}, "window": [0.21, 0.34], "at_the_core": "none found", "binding_eV_with_the_Fermi_level_at_the_window's_ends": [1.39, 1.49]}, "HSE06": {"crystal's_gap": 1.15, "in_the_perfect_crystal": {"+1/0": 0.2, "0/−1": 0.47, "−1/−2": 0.83}, "window": [0.23, 0.73], "at_the_core": {"+1/−1": 0.34}, "binding_eV_with_the_Fermi_level_at_the_window's_ends": [1.51, 1.55]}}, "by_place": {"about": "r²SCAN's binding at each unlike place that it relaxed, with the charge 0 there and in the perfect crystal. It leaves out 3 where the defect didn't hold that charge or the other dislocation changed, which may be lower.", "columns": ["x from the core's middle (Å)", "y", "the clean site's volume (% over the crystal's)", "nearest atoms", "binding (eV)"], "rows": [[1.7, -3.0, 10.2, "4 Si at 2.54–2.69 Å, with 0 μB, for 2 in the crystal", 1.31], [-1.0, 1.8, -0.3, "5 Si at 2.51–2.89 Å, with 0 μB, for 2 in the crystal", 1.24], [-0.5, 0.3, 2.6, "4 Si at 2.47–2.64 Å, with 0 μB, for 2 in the crystal", 1.23], [-1.6, 3.4, -9.1, "5 Si at 2.49–3.00 Å, with 0 μB, for 2 in the crystal", 0.5], [-9.8, 8.7, 0.2, "4 Si at 2.49–2.54 Å, with 0 μB, for 2 in the crystal", 0.15, "between the dislocations"]]}, "structures_in_r²SCAN": {"about": "Of the main states. Atoms are given in Å from the guest, with z along the line, and at the core y normal to {111}. The crystal's nearest neighbours are 2.36 Å apart. A Löwdin charge depends on its basis, and suits only a comparison of the two places.", "clean_core": {"period_ang": 7.7, "in_7.70_ang_of_line": {"rings_of_3_4_5_or_7_atoms": {"5": 5, "7": 6}, "atoms_without_their_four_usual_neighbours": {}}, "shortest_and_longest_bonds_ang": {"Si–Si": [2.28, 2.54]}, "least_and_greatest_bond_angle_deg": [91, 138]}, "at_the_core": {"ang_from_the_core's_middle": 3.7, "side": "away from the extra half-plane (stretched)", "clean_site's_Voronoi_volume_percent_over_the_crystal's": 13.2, "clean_site's_neighbours": {"Si": 4}, "electron's_potential_energy_at_the_clean_site_over_the_far_atoms'_eV": -0.55, "nearest_atoms": "4 Si at 2.59–2.65 Å", "ang_off_its_site": 0.17, "host_atoms_that_moved_over_0.3_bonds": 0, "Lowdin_charge_e": 1.23, "moment_added_to_the_cell_muB": 1.0, "guest's_Hirshfeld_moment_muB": 0.13, "charge_correction_eV": 0.06, "atoms": ["Cd 0.00 0.00 0.00", "Si 2.47 0.69 0.33", "Si -0.14 -2.60 0.15", "Si -1.59 0.69 -1.96", "Si -1.58 0.69 2.00", "Si -0.19 -0.05 -3.76", "Si 3.46 -0.21 -1.62", "Si -0.16 -0.07 3.88", "Si 0.99 -3.40 -1.76", "Si -2.08 2.99 1.69", "Si 1.00 -3.43 2.06", "Si 3.49 -0.24 2.22", "Si -2.38 -3.44 0.05", "Si -3.74 -0.26 1.87", "Si -2.04 2.97 -2.14"]}, "in_the_perfect_crystal": {"nearest_atoms": "4 Si at 2.48–2.59 Å", "ang_off_its_site": 0.07, "host_atoms_that_moved_over_0.3_bonds": 0, "Lowdin_charge_e": 1.28, "moment_added_to_the_cell_muB": 1.0, "guest's_Hirshfeld_moment_muB": 0.14, "charge_correction_eV": 0.06, "atoms": ["Cd 0.00 0.00 0.00", "Si -2.32 -0.88 -0.10", "Si 0.07 2.48 -0.10", "Si 1.26 -0.88 1.95", "Si 1.24 -0.86 -2.11", "Si 0.07 -0.04 3.79", "Si -1.06 3.14 1.84", "Si -3.32 -0.05 1.85", "Si -3.35 -0.04 -1.99", "Si -2.24 -3.20 -0.05", "Si 0.03 -0.01 -3.91", "Si -1.08 3.18 -2.00", "Si 2.28 3.18 -0.06", "Si 1.18 -3.20 1.92", "Si 3.41 -0.04 1.91", "Si 1.15 -3.19 -1.97", "Si 3.40 -0.02 -1.98"]}}, "notes_on_the_results": {"doubts": ["In r²SCAN the clean cell would itself take up charge at that Fermi level, so the neutral line isn't the true reference there."]}, "run_times": ["r²SCAN relaxation of the host alone in the dipole's cell, with a search for lower electronic states, in our DFT code (576 atoms): 521 s on 32 vCPUs (Intel Xeon).", "a search of a defect's sites and shapes, with the learned potential PET-MAD, 2 runs (576 atoms): 183 to 211 s each on 16 vCPUs (AMD EPYC, Intel Xeon).", "r²SCAN relaxation of the defect in the dipole's cell, with a search for lower electronic states, in our DFT code, 20 runs (576 atoms): 34 to 152 s each on one H100.", "relaxations with a learned potential, and not DFT, 10 runs (576 atoms): 3 to 13 s each on one shared H100.", "HSE06 single point of the defect in the dipole's cell, with a search for lower electronic states, in our DFT code, 4 runs (576 atoms): 48 to 51 s each on one H100.", "HSE06 single point of the host alone in the dipole's cell, with a search for lower electronic states, in our DFT code (576 atoms): 46 s on one H200.", "r²SCAN relaxation of carriers that the clean core traps, in the dipole's cell, with a search for lower electronic states, in our DFT code, 2 runs (576 atoms): 480 to 506 s each on 32 vCPUs (AMD EPYC).", "dielectric-dependent r²SCAN hybrid single point of the defect in the dipole's cell, with a search for lower electronic states, in our DFT code (576 atoms): 68 s on one H100.", "dielectric-dependent r²SCAN hybrid single point of the host alone in the dipole's cell, with a search for lower electronic states, in our DFT code (576 atoms): 60 s on one H200.", "r²SCAN relaxation of the host alone in the perfect supercell, with a search for lower electronic states, in our DFT code (576 atoms): 321 s on 32 vCPUs (AMD EPYC).", "r²SCAN relaxation of the defect in the perfect supercell, with a search for lower electronic states, in our DFT code, 8 runs (576 atoms): 26 to 270 s each on one H100.", "HSE06 single point of the defect in the perfect supercell, with a search for lower electronic states, in our DFT code, 5 runs (576 atoms): 49 to 373 s each on one H100.", "HSE06 single point of the host alone in the perfect supercell, with a search for lower electronic states, in our DFT code (576 atoms): 47 s on one H100.", "dielectric-dependent r²SCAN hybrid single point of the defect in the perfect supercell, with a search for lower electronic states, in our DFT code (576 atoms): 69 s on one H100.", "dielectric-dependent r²SCAN hybrid single point of the host alone in the perfect supercell, with a search for lower electronic states, in our DFT code (576 atoms): 56 s on one H200."]}